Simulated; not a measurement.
{"formula": "Ti2Co5ZnB2", "space_group": "P4/mbm", "property": "relaxed structure and formation energy", "method": {"name": "r²SCAN", "program": "dft", "known_error": "On magnetic metals in our tests, it missed measured formation enthalpies by 0.08 eV per atom and volumes by 2% on average. Its competing phases and elements may have used any of our builds. Put on one zero, their energies agreed within 0.13 meV per atom in nine of ten, but about one magnetic run in fifty ended in another state."}, "notes": ["A learned potential took the relaxation's first steps, and DFT finished it. No distortion of lower symmetry was looked for, except any that an order of spins or orbitals brings, so the crystal may be unstable against one.", "In our tests the cohesive energies of 22 transition metals missed by 0.4 eV per atom on average, and a compound carries its elements' errors in proportion.", "The states at the Fermi level are averaged over about 0.1 eV.", "A label such as Co1 counts that element's sites, in the structure's order.", "Our list of phases has no other structure of this formula, so none was compared.", "r²SCAN puts the magnetic metals Cr, Fe and Co too low in energy beside many of their compounds, so one that has been made can seem unstable, most of all where that element is among its competing phases. In our tests, the formation energies of CoSb, Co₂P, Zr₂Co, HfCo₂, FeGe, FeSi and Cr₃Si lay about 0.1 to 0.2 eV per atom above measured ones, but those of Pt's alloys with Cr or Fe (CrPt₃, FePt, FePt₃ and Fe₃Pt) lay about as far below."], "caution": "Some of these results are doubtful; see the notes after them.", "values": {"formation_energy_eV_per_atom": -0.43, "energy_above_hull_meV_per_atom": 20, "cohesive_energy_eV_per_atom": 5.12, "band_gap_eV": 0.0, "states_at_fermi_level_per_eV_per_atom": 0.3, "unenhanced_sommerfeld_coefficient_mJ_per_K2_per_mol_of_atoms": 0.71, "density_g_per_cm3": 7.61, "volume_Å3_per_atom": 10.41, "magnetic_order": "antiferromagnetic", "kind_of_order_is_decided_in_this_method": true, "net_moment_μB_per_formula_unit": 0.0, "dimensions_of_bonding": 3, "is_polar": false, "nearest_neighbours_Å": {"Co–B": 2.03, "Ti–B": 2.42, "Co–Zn": 2.44}, "neighbours": {"Ti": "3 B (1 at 2.42 and 2 at 2.54 Å), 10 Co (2 at 2.56, 4 at 2.62 and 4 at 2.68 Å), 2 Ti at 2.93 Å and 2 Zn at 3.11 Å", "Co1": "4 B at 2.06 Å, 4 Co at 2.43 Å and 4 Ti at 2.56 Å", "Co2": "2 B at 2.03 Å (93° apart), 4 Co (1 at 2.43, 1 at 2.49 and 2 at 2.76 Å), 2 Zn at 2.44 Å and 4 Ti (2 at 2.62 and 2 at 2.68 Å)", "Zn": "8 Co at 2.44 Å, 2 Zn at 2.93 Å and 4 Ti at 3.11 Å", "B": "6 Co (4 at 2.03 and 2 at 2.06 Å) and 3 Ti (1 at 2.42 and 2 at 2.54 Å)"}, "lowest_mixture_of_other_formulas": [{"formula": "TiCo2Zn", "space_group": "Fm-3m", "share_of_atoms": 0.4, "formation_energy_eV_per_atom": -0.288, "structure_is_from": "the Materials Project"}, {"formula": "TiB2", "space_group": "P6/mmm", "share_of_atoms": 0.3, "formation_energy_eV_per_atom": -1.115, "structure_is_from": "the Materials Project"}, {"formula": "Co", "share_of_atoms": 0.3}], "energy_above_that_mixture_meV_per_atom": 20}, "structure": {"cell": {"a": 8.431, "c": 2.931}, "sites": [["Ti", "4g", 0.1756, 0.6756, 0], ["Co", "2c", 0, 0.5, 0.5], ["Co", "8j", 0.0702, 0.2205, 0.5], ["Zn", "2a", 0, 0, 0], ["B", "4g", 0.3789, 0.8789, 0]], "relaxed_in": "r²SCAN", "before_relaxation": {"source": "a calculated one from the Alexandria database", "space_group": "P4/mbm", "cell": {"a": 8.464, "c": 2.961}, "sites": [["Ti", "4g", 0.1758, 0.6758, 0], ["Co", "2c", 0, 0.5, 0.5], ["Co", "8j", 0.0707, 0.2205, 0.5], ["Zn", "2a", 0, 0, 0], ["B", "4g", 0.3783, 0.8783, 0]]}}, "notes_on_the_results": {"notes": ["The hull is built from a list of measured and predicted phases of these elements, in the same method. Most of those were relaxed by a learned potential and then loosely by DFT, which in a few left the potential's cell as it was. Where a further search of such a phase's structure and magnetic order ended lower and lowers the hull, that result counts.", "The formation energy is relative to ω-Ti (lower in r²SCAN than its usual form), ferromagnetic fcc Co (lower in r²SCAN than its usual form), hcp Zn and α-rhombohedral B.", "DFT often gives a metal weak moments that the real one lacks, so this one's may not be real.", "Its electrons could fill whole bands, but these overlap the next by at least 0.94 eV."]}, "run_times": {"relaxation_and_ground_state": ["The learned potential PET-OMat, first guess at the structure, which DFT may not use (20 atoms): 6 s on 4 vCPUs (Intel Xeon).", "r²SCAN single point, 6 runs (20 atoms): from 14 s (40 k-points, spin-polarised) to 48 s (144 k-points, spin-polarised, light settings) on 4 vCPUs, summing to 2.6 min.", "r²SCAN single point, 8 runs (spin-polarised): from 10 s (20 atoms, 144 k-points, light settings) to 50 s (20 atoms, 396 k-points) on 16 vCPUs, summing to 3.3 min.", "r²SCAN relaxation, 3 runs (20 atoms, 224 k-points): from 16 s (5 steps) to 21 s (spin-polarised, 6 steps) on 16 vCPUs, summing to 53 s.", "r²SCAN single point with band energies (20 atoms, 396 k-points, bands at 220 k-points, spin-polarised): 76 s on 16 vCPUs (Intel Xeon).", "Together these used 98 vCPU-minutes."]}}